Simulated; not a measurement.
{"formula": "Cs3Cu2HgF9", "space_group": "P-3m1", "property": "band gap", "method": {"name": "HSE06, without phonons or spin–orbit coupling", "program": "dft", "known_error": "In our tests on 44 magnetic insulators of 3d metals, HSE06 missed the measured gap, mostly an edge of absorption, by 0.7 eV on average, and was usually too wide."}, "notes": ["The least direct gap is taken within one spin.", "HSE06's band edges were sought on its k-mesh, at points where the ground state's bands lie at or near their edges, and where its own levels pointed to a narrower gap. So a place that symmetry doesn't fix is usually taken from those bands, and is only rough.", "Excitations within a partly filled d shell can absorb light far below this gap.", "HSE06 with spin–orbit coupling isn't set up here for magnets.", "Spin–orbit coupling, which is left out, may change this gap.", "Coordinates of k are in the reciprocal axes of the conventional cell.", "The remaining notes are on the crystal's structure and ground state.", "Without a U, r²SCAN can turn an insulating oxide or halide with moments into a metal.", "r²SCAN can give a metal moments that are too large, or that the real one lacks, and can choose the wrong order."], "caution": "Some of these results are doubtful; see the notes after them.", "structure": {"cell": {"a": 6.078, "c": 7.478}, "sites": [["Cs", "1a", 0, 0, 0], ["Cs", "2d", "1/3", "2/3", 0.3347], ["Cu", "2d", "1/3", "2/3", 0.8492], ["Hg", "1b", 0, 0, 0.5], ["F", "3e", 0.5, 0, 0], ["F", "6i", 0.1785, 0.8215, 0.6861]], "relaxed_in": "r²SCAN", "starting_structure": "a calculated one from the Alexandria database"}, "values": {"band_gap_eV": 3.0, "gap_type": "indirect", "valence_top_at": "near k = (0.2, 0, 0)", "conduction_bottom_at": "near k = (0.4, 0.2, 0)", "least_direct_gap_eV": 3.05, "least_direct_gap_at": "near k = (0.4, 0.2, 0)", "band_gap_with_spin_orbit_eV": null, "sizes_of_the_largest_moments_within_atomic_spheres_μB": {"Cu": 0.86}}, "ground_state": {"method": "r²SCAN", "program": "dft", "energy_above_hull_meV_per_atom": 52, "band_gap_eV": 0.0, "band_gap_with_spin_orbit_eV": 0.0, "magnetic_order": "ferromagnetic", "kind_of_order_is_decided_in_this_method": false}, "notes_on_the_results": {"notes": ["Both edges belong to the minority spin.", "HSE06's state is the lower of two that were found with the d or f orbitals filled differently, by 80 meV per atom.", "The structure was relaxed as a metal's, since r²SCAN leaves it no gap.", "The remaining notes are on the crystal's structure and ground state.", "The magnetic order is undecided, since the lowest states are too close to rank with confidence.", "The Cu ions lie on a symmetry axis and, by a rough count from the net moment, may have their d level partly filled, and no run started from a Jahn–Teller distortion that alternates from ion to ion. So r²SCAN could have missed a gap that needs such a distortion, or an order of the orbitals or charges.", "The ground state's Fermi level lies about 0.7 eV below a gap of about 0.7 eV, with 2 holes between them for every 15 atoms."]}, "run_times": {"this_property": ["HSE06 single point with band energies (15 atoms, 100 k-points, bands at 9 k-points, spin-polarised): 11 min on 16 vCPUs (Intel Xeon).", "PBEsol+U single point (15 atoms, 18 k-points, spin-polarised): 13 s on 4 vCPUs (Intel Xeon).", "PBEsol+U search for the lowest filling of the orbitals (15 atoms, 18 k-points, spin-polarised, light settings): 4.8 min on 4 vCPUs (Intel Xeon).", "PBEsol+U single point, 5 runs (15 atoms, 18 k-points, spin-polarised): 22 to 25 s each on 4 vCPUs (Intel Xeon), summing to 2.0 min.", "HSE06 single point with band energies (15 atoms, 100 k-points, bands at 9 k-points, spin-polarised): 2.8 min on 32 vCPUs (Intel Xeon).", "Together these used 5.0 vCPU-hours."]}}